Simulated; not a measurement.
{"series": "on hydroxylated α-Al₂O₃(0001), with 15.3 bridging OH per nm²: a precursor of Si binds at O–H and loses NMe₂ as HNMe₂", "what_changes": "the rest of the precursor", "about": "These values are gathered from the members' own records, and the series may have further members that aren't given here. A pair of members is compared in the methods that have both. The methods disagree on it if two put it in opposite orders, each by more than any stated margin, and it's otherwise too close to tell if one is within that margin. Signs are counted likewise. A percentage is null where the mean size is within the margin. Agreement between methods doesn't show that they're right.", "quantities": [{"quantity": "the barrier from the lowest earlier minimum on the surface to the saddle, in eV", "methods_and_checks": ["Plane-wave PAW DFT on slabs in the DFT code, with no zero-point terms. A learned potential proposed the structures, r²SCAN+rVV10 converged them, and any other method is a single point on those. This sort of step missed our check against measurements. Against 4 measured apparent activation energies, of silanes with silica's OH and of water with Al–CH₃, with zero-point terms added, r²SCAN+rVV10 was off by 0.27 eV on average (31% of their mean size), and too low in 2. On the same structures the error was 0.26 eV (30%) in HSE06-D3(BJ), 0.28 eV (33%) in rev-vdW-DF2, 0.48 eV (56%) in RPBE. Of 5 differences over 0.3 eV between those cases, r²SCAN+rVV10 had the right sign in 3, and was off by 0.45 eV (55%) on average. One reference was measured in supercritical CO₂, and one is our slope through two measured rates. No barrier of a metal precursor, or on a nitride, was checked. As a rough test of energies, one molecule's ligand exchanges in r²SCAN+rVV10 released this share of a whole cycle's measured heat, which includes the film's condensation: 72% for Al₂O₃. RPBE has no dispersion term, so can put a state that dispersion binds, as it does a large adsorbed molecule, far too high. The methods' agreement is therefore also counted without it."], "members": [{"member": "SiH(NMe₂)₃", "r²SCAN+rVV10": 1.55, "HSE06-D3(BJ)": 1.65, "rev-vdW-DF2": 1.47, "RPBE": 1.98, "ωB97M-V": 1.49}, {"member": "SiMe₂(NMe₂)₂", "r²SCAN+rVV10": 1.9, "HSE06-D3(BJ)": 1.99, "rev-vdW-DF2": 1.85, "RPBE": 2.56, "ωB97M-V": 1.93}, {"member": "SiMe₃(NMe₂)", "note": "The path rises with no saddle."}], "agreement": {"margin": 0.03, "all methods but RPBE": {"on_each_member's_sign": {"agree": 2, "disagree": 0}, "on_each_pair's_order": {"agree": 1, "disagree": 0}}, "all methods": {"on_each_member's_sign": {"agree": 2, "disagree": 0}, "on_each_pair's_order": {"agree": 1, "disagree": 0}}, "HSE06-D3(BJ) against r²SCAN+rVV10": {"on_each_member's_sign": {"agree": 2, "disagree": 0}, "on_each_pair's_order": {"agree": 1, "disagree": 0}, "mean_difference": 0.095, "mean_absolute_difference_as_percent_of_the_mean_size": 5.5, "mean_absolute_difference_in_changes_between_members_as_percent_of_their_mean_size": 2.9}, "rev-vdW-DF2 against r²SCAN+rVV10": {"on_each_member's_sign": {"agree": 2, "disagree": 0}, "on_each_pair's_order": {"agree": 1, "disagree": 0}, "mean_difference": -0.065, "mean_absolute_difference_as_percent_of_the_mean_size": 3.8, "mean_absolute_difference_in_changes_between_members_as_percent_of_their_mean_size": 8.6}, "ωB97M-V against r²SCAN+rVV10": {"on_each_member's_sign": {"agree": 2, "disagree": 0}, "on_each_pair's_order": {"agree": 1, "disagree": 0}, "mean_difference": -0.015, "mean_absolute_difference_as_percent_of_the_mean_size": 2.6, "mean_absolute_difference_in_changes_between_members_as_percent_of_their_mean_size": 25.7}, "RPBE against r²SCAN+rVV10": {"on_each_member's_sign": {"agree": 2, "disagree": 0}, "on_each_pair's_order": {"agree": 1, "disagree": 0}, "mean_difference": 0.545, "mean_absolute_difference_as_percent_of_the_mean_size": 31.6, "mean_absolute_difference_in_changes_between_members_as_percent_of_their_mean_size": 65.7}}}, {"quantity": "the largest rise on the whole way from the reactants to the products, any desorption included, in eV", "methods_and_checks": ["Plane-wave PAW DFT on slabs in the DFT code, with no zero-point terms. A learned potential proposed the structures, r²SCAN+rVV10 converged them, and any other method is a single point on those. This sort of step missed our check against measurements. Against 4 measured apparent activation energies, of silanes with silica's OH and of water with Al–CH₃, with zero-point terms added, r²SCAN+rVV10 was off by 0.27 eV on average (31% of their mean size), and too low in 2. On the same structures the error was 0.26 eV (30%) in HSE06-D3(BJ), 0.28 eV (33%) in rev-vdW-DF2, 0.48 eV (56%) in RPBE. Of 5 differences over 0.3 eV between those cases, r²SCAN+rVV10 had the right sign in 3, and was off by 0.45 eV (55%) on average. One reference was measured in supercritical CO₂, and one is our slope through two measured rates. No barrier of a metal precursor, or on a nitride, was checked. As a rough test of energies, one molecule's ligand exchanges in r²SCAN+rVV10 released this share of a whole cycle's measured heat, which includes the film's condensation: 72% for Al₂O₃. RPBE has no dispersion term, so can put a state that dispersion binds, as it does a large adsorbed molecule, far too high. The methods' agreement is therefore also counted without it."], "members": [{"member": "SiH(NMe₂)₃", "r²SCAN+rVV10": 1.55, "HSE06-D3(BJ)": 1.65, "rev-vdW-DF2": 1.47, "RPBE": 2.51, "ωB97M-V": 1.49}, {"member": "SiMe₂(NMe₂)₂", "r²SCAN+rVV10": 1.9, "HSE06-D3(BJ)": 1.99, "rev-vdW-DF2": 1.85, "RPBE": 3.15, "ωB97M-V": 1.93}, {"member": "SiMe₃(NMe₂)", "note": "No saddle was found. Its own record lists a doubt.", "r²SCAN+rVV10": 2.01, "HSE06-D3(BJ)": 2.06, "rev-vdW-DF2": 2.01, "RPBE": 3.03, "ωB97M-V": 1.99}], "agreement": {"margin": 0.03, "all methods but RPBE": {"on_each_member's_sign": {"agree": 3, "disagree": 0}, "on_each_pair's_order": {"agree": 3, "disagree": 0}}, "all methods": {"on_each_member's_sign": {"agree": 3, "disagree": 0}, "on_each_pair's_order": {"agree": 2, "disagree": 1}}, "HSE06-D3(BJ) against r²SCAN+rVV10": {"on_each_member's_sign": {"agree": 3, "disagree": 0}, "on_each_pair's_order": {"agree": 3, "disagree": 0}, "mean_difference": 0.08, "mean_absolute_difference_as_percent_of_the_mean_size": 4.4, "mean_absolute_difference_in_changes_between_members_as_percent_of_their_mean_size": 10.9}, "rev-vdW-DF2 against r²SCAN+rVV10": {"on_each_member's_sign": {"agree": 3, "disagree": 0}, "on_each_pair's_order": {"agree": 3, "disagree": 0}, "mean_difference": -0.0433, "mean_absolute_difference_as_percent_of_the_mean_size": 2.4, "mean_absolute_difference_in_changes_between_members_as_percent_of_their_mean_size": 17.4}, "ωB97M-V against r²SCAN+rVV10": {"on_each_member's_sign": {"agree": 3, "disagree": 0}, "on_each_pair's_order": {"agree": 3, "disagree": 0}, "mean_difference": -0.0167, "mean_absolute_difference_as_percent_of_the_mean_size": 2.0, "mean_absolute_difference_in_changes_between_members_as_percent_of_their_mean_size": 19.6}, "RPBE against r²SCAN+rVV10": {"on_each_member's_sign": {"agree": 3, "disagree": 0}, "on_each_pair's_order": {"agree": 2, "disagree": 1}, "mean_difference": 1.08, "mean_absolute_difference_as_percent_of_the_mean_size": 59.2, "mean_absolute_difference_in_changes_between_members_as_percent_of_their_mean_size": 63.0}}}, {"quantity": "the saddle's energy from the gas, in eV", "methods_and_checks": ["Plane-wave PAW DFT on slabs in the DFT code, with no zero-point terms. A learned potential proposed the structures, r²SCAN+rVV10 converged them, and any other method is a single point on those. This sort of step missed our check against measurements. Against 4 measured apparent activation energies, of silanes with silica's OH and of water with Al–CH₃, with zero-point terms added, r²SCAN+rVV10 was off by 0.27 eV on average (31% of their mean size), and too low in 2. On the same structures the error was 0.26 eV (30%) in HSE06-D3(BJ), 0.28 eV (33%) in rev-vdW-DF2, 0.48 eV (56%) in RPBE. Of 5 differences over 0.3 eV between those cases, r²SCAN+rVV10 had the right sign in 3, and was off by 0.45 eV (55%) on average. One reference was measured in supercritical CO₂, and one is our slope through two measured rates. No barrier of a metal precursor, or on a nitride, was checked. As a rough test of energies, one molecule's ligand exchanges in r²SCAN+rVV10 released this share of a whole cycle's measured heat, which includes the film's condensation: 72% for Al₂O₃. RPBE has no dispersion term, so can put a state that dispersion binds, as it does a large adsorbed molecule, far too high. The methods' agreement is therefore also counted without it."], "members": [{"member": "SiH(NMe₂)₃", "r²SCAN+rVV10": 0.68, "HSE06-D3(BJ)": 0.66, "rev-vdW-DF2": 0.71, "RPBE": 2.51, "ωB97M-V": 0.6}, {"member": "SiMe₂(NMe₂)₂", "r²SCAN+rVV10": 1.07, "HSE06-D3(BJ)": 1.08, "rev-vdW-DF2": 1.12, "RPBE": 3.15, "ωB97M-V": 1.03}, {"member": "SiMe₃(NMe₂)", "note": "The path rises with no saddle."}], "agreement": {"margin": 0.03, "all methods but RPBE": {"on_each_member's_sign": {"agree": 2, "disagree": 0}, "on_each_pair's_order": {"agree": 1, "disagree": 0}}, "all methods": {"on_each_member's_sign": {"agree": 2, "disagree": 0}, "on_each_pair's_order": {"agree": 1, "disagree": 0}}, "HSE06-D3(BJ) against r²SCAN+rVV10": {"on_each_member's_sign": {"agree": 2, "disagree": 0}, "on_each_pair's_order": {"agree": 1, "disagree": 0}, "mean_difference": -0.005, "mean_absolute_difference_as_percent_of_the_mean_size": 1.7, "mean_absolute_difference_in_changes_between_members_as_percent_of_their_mean_size": 7.7}, "rev-vdW-DF2 against r²SCAN+rVV10": {"on_each_member's_sign": {"agree": 2, "disagree": 0}, "on_each_pair's_order": {"agree": 1, "disagree": 0}, "mean_difference": 0.04, "mean_absolute_difference_as_percent_of_the_mean_size": 4.6, "mean_absolute_difference_in_changes_between_members_as_percent_of_their_mean_size": 5.1}, "ωB97M-V against r²SCAN+rVV10": {"on_each_member's_sign": {"agree": 2, "disagree": 0}, "on_each_pair's_order": {"agree": 1, "disagree": 0}, "mean_difference": -0.06, "mean_absolute_difference_as_percent_of_the_mean_size": 6.9, "mean_absolute_difference_in_changes_between_members_as_percent_of_their_mean_size": 10.3}, "RPBE against r²SCAN+rVV10": {"on_each_member's_sign": {"agree": 2, "disagree": 0}, "on_each_pair's_order": {"agree": 1, "disagree": 0}, "mean_difference": 1.95, "mean_absolute_difference_as_percent_of_the_mean_size": 223.4, "mean_absolute_difference_in_changes_between_members_as_percent_of_their_mean_size": 64.1}}}, {"quantity": "the adsorption energy, in eV", "methods_and_checks": ["Plane-wave PAW DFT on slabs in the DFT code, with no zero-point terms. A learned potential proposed the structures, r²SCAN+rVV10 converged them, and any other method is a single point on those. This sort of step missed our check against measurements. Against 4 measured apparent activation energies, of silanes with silica's OH and of water with Al–CH₃, with zero-point terms added, r²SCAN+rVV10 was off by 0.27 eV on average (31% of their mean size), and too low in 2. On the same structures the error was 0.26 eV (30%) in HSE06-D3(BJ), 0.28 eV (33%) in rev-vdW-DF2, 0.48 eV (56%) in RPBE. Of 5 differences over 0.3 eV between those cases, r²SCAN+rVV10 had the right sign in 3, and was off by 0.45 eV (55%) on average. One reference was measured in supercritical CO₂, and one is our slope through two measured rates. No barrier of a metal precursor, or on a nitride, was checked. As a rough test of energies, one molecule's ligand exchanges in r²SCAN+rVV10 released this share of a whole cycle's measured heat, which includes the film's condensation: 72% for Al₂O₃. RPBE has no dispersion term, so can put a state that dispersion binds, as it does a large adsorbed molecule, far too high. The methods' agreement is therefore also counted without it."], "members": [{"member": "SiH(NMe₂)₃", "r²SCAN+rVV10": -0.87, "HSE06-D3(BJ)": -0.99, "rev-vdW-DF2": -0.76, "RPBE": 0.73, "ωB97M-V": -0.9}, {"member": "SiMe₂(NMe₂)₂", "r²SCAN+rVV10": -0.83, "HSE06-D3(BJ)": -0.91, "rev-vdW-DF2": -0.73, "RPBE": 0.59, "ωB97M-V": -0.9}, {"member": "SiMe₃(NMe₂)", "note": "Its own record lists a doubt.", "r²SCAN+rVV10": -0.82, "HSE06-D3(BJ)": -0.91, "rev-vdW-DF2": -0.73, "RPBE": 0.29, "ωB97M-V": -0.87}], "agreement": {"margin": 0.03, "all methods but RPBE": {"on_each_member's_sign": {"agree": 3, "disagree": 0}, "on_each_pair's_order": {"agree": 0, "disagree": 0, "too_close_to_tell": 3}}, "all methods": {"on_each_member's_sign": {"agree": 0, "disagree": 3}, "on_each_pair's_order": {"agree": 0, "disagree": 2, "too_close_to_tell": 1}}, "HSE06-D3(BJ) against r²SCAN+rVV10": {"on_each_member's_sign": {"agree": 3, "disagree": 0}, "on_each_pair's_order": {"agree": 2, "disagree": 0, "too_close_to_tell": 1}, "mean_difference": -0.0967, "mean_absolute_difference_as_percent_of_the_mean_size": 11.5, "mean_absolute_difference_in_changes_between_members_as_percent_of_their_mean_size": 80.0}, "rev-vdW-DF2 against r²SCAN+rVV10": {"on_each_member's_sign": {"agree": 3, "disagree": 0}, "on_each_pair's_order": {"agree": 0, "disagree": 0, "too_close_to_tell": 3}, "mean_difference": 0.1, "mean_absolute_difference_as_percent_of_the_mean_size": 11.9, "mean_absolute_difference_in_changes_between_members_as_percent_of_their_mean_size": 40.0}, "ωB97M-V against r²SCAN+rVV10": {"on_each_member's_sign": {"agree": 3, "disagree": 0}, "on_each_pair's_order": {"agree": 0, "disagree": 0, "too_close_to_tell": 3}, "mean_difference": -0.05, "mean_absolute_difference_as_percent_of_the_mean_size": 6.0, "mean_absolute_difference_in_changes_between_members_as_percent_of_their_mean_size": 80.0}, "RPBE against r²SCAN+rVV10": {"on_each_member's_sign": {"agree": 0, "disagree": 3}, "on_each_pair's_order": {"agree": 0, "disagree": 2, "too_close_to_tell": 1}, "mean_difference": 1.38, "mean_absolute_difference_as_percent_of_the_mean_size": 163.9, "mean_absolute_difference_in_changes_between_members_as_percent_of_their_mean_size": 980.0}}}, {"quantity": "the reaction energy, in eV", "methods_and_checks": ["Plane-wave PAW DFT on slabs in the DFT code, with no zero-point terms. A learned potential proposed the structures, r²SCAN+rVV10 converged them, and any other method is a single point on those. This sort of step missed our check against measurements. Against 4 measured apparent activation energies, of silanes with silica's OH and of water with Al–CH₃, with zero-point terms added, r²SCAN+rVV10 was off by 0.27 eV on average (31% of their mean size), and too low in 2. On the same structures the error was 0.26 eV (30%) in HSE06-D3(BJ), 0.28 eV (33%) in rev-vdW-DF2, 0.48 eV (56%) in RPBE. Of 5 differences over 0.3 eV between those cases, r²SCAN+rVV10 had the right sign in 3, and was off by 0.45 eV (55%) on average. One reference was measured in supercritical CO₂, and one is our slope through two measured rates. No barrier of a metal precursor, or on a nitride, was checked. As a rough test of energies, one molecule's ligand exchanges in r²SCAN+rVV10 released this share of a whole cycle's measured heat, which includes the film's condensation: 72% for Al₂O₃. RPBE has no dispersion term, so can put a state that dispersion binds, as it does a large adsorbed molecule, far too high. The methods' agreement is therefore also counted without it."], "members": [{"member": "SiH(NMe₂)₃", "r²SCAN+rVV10": -1.02, "HSE06-D3(BJ)": -1.16, "rev-vdW-DF2": -0.93, "RPBE": 0.11, "ωB97M-V": -1.07}, {"member": "SiMe₂(NMe₂)₂", "r²SCAN+rVV10": -0.94, "HSE06-D3(BJ)": -1.04, "rev-vdW-DF2": -0.84, "RPBE": 0.14, "ωB97M-V": -0.99}, {"member": "SiMe₃(NMe₂)", "note": "Its own record lists a doubt.", "r²SCAN+rVV10": -0.56, "HSE06-D3(BJ)": -0.66, "rev-vdW-DF2": -0.44, "RPBE": 0.33, "ωB97M-V": -0.62}], "agreement": {"margin": 0.03, "all methods but RPBE": {"on_each_member's_sign": {"agree": 3, "disagree": 0}, "on_each_pair's_order": {"agree": 3, "disagree": 0}}, "all methods": {"on_each_member's_sign": {"agree": 0, "disagree": 3}, "on_each_pair's_order": {"agree": 2, "disagree": 0, "too_close_to_tell": 1}}, "HSE06-D3(BJ) against r²SCAN+rVV10": {"on_each_member's_sign": {"agree": 3, "disagree": 0}, "on_each_pair's_order": {"agree": 3, "disagree": 0}, "mean_difference": -0.113, "mean_absolute_difference_as_percent_of_the_mean_size": 13.5, "mean_absolute_difference_in_changes_between_members_as_percent_of_their_mean_size": 8.7}, "rev-vdW-DF2 against r²SCAN+rVV10": {"on_each_member's_sign": {"agree": 3, "disagree": 0}, "on_each_pair's_order": {"agree": 3, "disagree": 0}, "mean_difference": 0.103, "mean_absolute_difference_as_percent_of_the_mean_size": 12.3, "mean_absolute_difference_in_changes_between_members_as_percent_of_their_mean_size": 6.5}, "ωB97M-V against r²SCAN+rVV10": {"on_each_member's_sign": {"agree": 3, "disagree": 0}, "on_each_pair's_order": {"agree": 3, "disagree": 0}, "mean_difference": -0.0533, "mean_absolute_difference_as_percent_of_the_mean_size": 6.3, "mean_absolute_difference_in_changes_between_members_as_percent_of_their_mean_size": 2.2}, "RPBE against r²SCAN+rVV10": {"on_each_member's_sign": {"agree": 0, "disagree": 3}, "on_each_pair's_order": {"agree": 2, "disagree": 0, "too_close_to_tell": 1}, "mean_difference": 1.03, "mean_absolute_difference_as_percent_of_the_mean_size": 123.0, "mean_absolute_difference_in_changes_between_members_as_percent_of_their_mean_size": 52.2}}}]}